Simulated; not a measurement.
{"material": "amorphous Ta₀.₆Si₀.₄O₂.₃ on Si₃Ge", "family": "amorphous insulators on silicon, germanium and other cubic channels", "design": {"channel": "Si3Ge", "host": "Ta", "guest": "Si", "share": 0.4, "nitrogen": 0}, "what": "one periodic stack of amorphous Ta₀.₆Si₀.₄O₂.₃ and Si₃Ge(001), with two interfaces", "formula": "Ta22Ge24O101Si79", "method": "A stack is periodic, with two abrupt interfaces on Si₃Ge(001), and has no native oxide, interlayer, hydrogen or fixed charge. The insulator has just enough extra anions to take the electrons of the faces' cut bonds. The channel is an unstrained, ordered cell of eight atoms, and not a random alloy. The insulator was melted and quenched between the faces by the learned potential PET-MAD, with every mass set to 25 u, under restraints that keep the channel whole, its back bonds free of anions, the anions apart and the film unpolarised. Then r²SCAN relaxed it for up to about eight steps at one k-point, with the channel's inner planes held, and lined up the two sides by the potentials at their atoms. The insulator's edges are medians over 6 cells of the glass alone, which PET-MAD quenched and r²SCAN relaxed. They are from PBE0 with 1/ε∞ of exact exchange, in one snapshot of PET-MAD's zero-point and 300 K vibrations. The channel's edges are HSE06's at r²SCAN's lattice, with the valence edge raised as spin–orbit coupling raises r²SCAN's. The code is our DFT code, but for the channel's lattice and spin–orbit shift and the glass's ε∞, which are VASP's.", "check_against_measurements": {"summary": "This method failed its check, against internal photoemission from one group on 12 channels and photoemission from seven groups on silicon. Between channels, a change in the insulator's conduction edge over the channel's valence edge was 0.68 eV off (root mean square), where 0.5 was allowed and predicting no change gives 0.70. A change of insulator was 0.69 eV off for electrons, against 0.64, and 0.87 for holes, against 0.92. Without silica, both were about twice as far off as predicting no change. Against internal photoemission, the conduction edges of insulators other than silica lay 0.5 eV too low on silicon, on average, and 0.5 eV too high on germanium. Barriers for holes were 0.7 eV too high on average, and Al₂O₃'s and HfO₂'s on silicon 0.9 to 2.3 eV too high. Nine of the alloy channels weren't compared, SiGe among them. The channel's gap, which the barrier for electrons subtracts, is unchecked, as are the density, the permittivity and the bonds.", "properties": {}}, "caveats": ["The potential feels no long-range field, and it sets where the ions near the interface end up, and so the interface's dipole. Melting eight pairs again in r²SCAN moved their mean barriers by up to 0.7 eV, and the standard errors leave that out.", "A stack has a gap if r²SCAN gives it over 0.3 eV at its one k-point. The others are averaged in, and the mean is unsound if they are the majority.", "By our own rule, a cell is partly crystallised if its cations' strongest Bragg peak is over half a perfect crystal's. Glassy ones have 0.15 to 0.4 of it, and some lie between.", "The hybrid's gaps of these glasses can miss those of real films by about 2 eV either way. Silica's is 9.9 eV against a measured 8.9 (Afanas'ev and Stesmans, 2000)."], "against_photoemission": "This very pair wasn't compared. In the check's Ta₂O₅ on Si, the barrier for holes is 0.53 eV above one group's measured value. This design may miss by another amount.", "this_stack": {"electron_barrier_ev": 1.045, "hole_barrier_ev": 4.424, "r2scan_gap_at_one_k_point_ev": 0.825}, "mean_of_all_stacks": {"electron_barrier_ev": 1.189, "hole_barrier_ev": 4.275, "percent_with_a_gap": 100.0}, "partly_crystallised": false, "strongest_bragg_peak_of_the_cations": 0.181, "mean_atom_of_the_channel_faces": {"bonds_to_insulator_anions": 2.062, "bonds_to_insulator_cations": 0.0, "bonds_along_the_face": 0.0, "share_with_under_four_bonds": 0.0}, "largest_force_left_ev_angstrom": 0.067, "quench_ps": 13.8, "structure_from_learned_potential": {"lattice_angstrom": [[10.99, 0.0, 0.0], [0.0, 10.99, 0.0], [0.0, 0.0, 32.406]], "sites_fractional": [["Si", 0.9619, 0.9804, 0.424], ["Si", 0.278, 0.251, 0.4352], ["Si", 0.0102, 0.5242, 0.4242], ["Si", 0.2188, 0.7202, 0.4204], ["Si", 0.5281, 0.0303, 0.4232], ["Si", 0.7295, 0.2372, 0.4256], ["Si", 0.462, 0.4758, 0.4264], ["Si", 0.7744, 0.7623, 0.4215], ["Ge", 0.1217, 0.361, 0.3905], ["Si", 0.3793, 0.1302, 0.3835], ["Ge", 0.1151, 0.8756, 0.3835], ["Si", 0.3651, 0.6157, 0.3809], ["Ge", 0.6155, 0.3764, 0.3844], ["Si", 0.8678, 0.1283, 0.3822], ["Ge", 0.6209, 0.8698, 0.384], ["Si", 0.881, 0.6285, 0.3782], ["Si", 0.9993, 0.248, 0.3415], ["Ge", 0.2505, 0.0013, 0.3415], ["Si", 0.0011, 0.7523, 0.3371], ["Ge", 0.2412, 0.4884, 0.34], ["Si", 0.4985, 0.2512, 0.339], ["Ge", 0.7465, 0.9978, 0.3392], ["Si", 0.4947, 0.7451, 0.3407], ["Ge", 0.7477, 0.4993, 0.3401], ["Si", 0.1236, 0.1264, 0.2968], ["Si", 0.3764, 0.3736, 0.2968], ["Si", 0.1236, 0.6264, 0.2968], ["Si", 0.3764, 0.8736, 0.2968], ["Si", 0.6236, 0.1264, 0.2968], ["Si", 0.8764, 0.3736, 0.2968], ["Si", 0.6236, 0.6264, 0.2968], ["Si", 0.8764, 0.8736, 0.2968], ["Si", 0.9986, 0.0014, 0.2553], ["Si", 0.2514, 0.2486, 0.2553], ["Si", 0.9986, 0.5014, 0.2553], ["Si", 0.2514, 0.7486, 0.2553], ["Si", 0.4986, 0.0014, 0.2553], ["Si", 0.7514, 0.2486, 0.2553], ["Si", 0.4986, 0.5014, 0.2553], ["Si", 0.7514, 0.7486, 0.2553], ["Ge", 0.1236, 0.3736, 0.2129], ["Si", 0.3764, 0.1264, 0.2129], ["Ge", 0.1236, 0.8736, 0.2129], ["Si", 0.3764, 0.6264, 0.2129], ["Ge", 0.6236, 0.3736, 0.2129], ["Si", 0.8764, 0.1264, 0.2129], ["Ge", 0.6236, 0.8736, 0.2129], ["Si", 0.8764, 0.6264, 0.2129], ["Si", 0.9986, 0.2486, 0.1696], ["Ge", 0.2514, 0.0014, 0.1696], ["Si", 0.9986, 0.7486, 0.1696], ["Ge", 0.2514, 0.5014, 0.1696], ["Si", 0.4986, 0.2486, 0.1696], ["Ge", 0.7514, 0.0014, 0.1696], ["Si", 0.4986, 0.7486, 0.1696], ["Ge", 0.7514, 0.5014, 0.1696], ["Si", 0.1236, 0.1264, 0.1272], ["Si", 0.3764, 0.3736, 0.1272], ["Si", 0.1236, 0.6264, 0.1272], ["Si", 0.3764, 0.8736, 0.1272], ["Si", 0.6236, 0.1264, 0.1272], ["Si", 0.8764, 0.3736, 0.1272], ["Si", 0.6236, 0.6264, 0.1272], ["Si", 0.8764, 0.8736, 0.1272], ["Si", 0.9977, 0.9992, 0.0837], ["Si", 0.2595, 0.2469, 0.0853], ["Si", 0.9979, 0.5013, 0.0868], ["Si", 0.2537, 0.7494, 0.0855], ["Si", 0.4967, 0.0039, 0.0852], ["Si", 0.7528, 0.2467, 0.0842], ["Si", 0.4969, 0.4985, 0.0847], ["Si", 0.7563, 0.7484, 0.0872], ["Ge", 0.1254, 0.3732, 0.0471], ["Si", 0.3908, 0.1368, 0.0393], ["Ge", 0.1223, 0.8647, 0.0425], ["Si", 0.3787, 0.632, 0.0418], ["Ge", 0.6072, 0.3546, 0.0432], ["Si", 0.8802, 0.1263, 0.0389], ["Ge", 0.6232, 0.8685, 0.0476], ["Si", 0.8816, 0.6299, 0.0442], ["Si", 0.0371, 0.23, 0.0021], ["Ge", 0.2393, 0.0136, 0.0034], ["Si", 0.0129, 0.7332, 0.9966], ["Ge", 0.2221, 0.5266, 0.0031], ["Si", 0.5216, 0.2194, 0.9796], ["Ge", 0.7287, 0.0043, 0.0004], ["Si", 0.5351, 0.7246, 0.0022], ["Ge", 0.7317, 0.5075, 0.0097], ["Ta", 0.9148, 0.9005, 0.7893], ["Ta", 0.0359, 0.1441, 0.631], ["O", 0.6877, 0.3445, 0.8116], ["Ta", 0.3471, 0.0604, 0.9104], ["Ta", 0.8436, 0.2876, 0.7096], ["O", 0.9445, 0.8168, 0.9633], ["O", 0.9776, 0.1774, 0.6845], ["O", 0.2575, 0.6126, 0.9042], ["O", 0.756, 0.972, 0.7817], ["O", 0.2182, 0.1517, 0.8896], ["O", 0.674, 0.4894, 0.8972], ["O", 0.4865, 0.0108, 0.6256], ["O", 0.0148, 0.315, 0.962], ["O", 0.9234, 0.0412, 0.9068], ["O", 0.8984, 0.6564, 0.6879], ["Ta", 0.385, 0.9778, 0.5819], ["Ta", 0.177, 0.2733, 0.8481], ["O", 0.8843, 0.402, 0.66], ["Ta", 0.3762, 0.1239, 0.8052], ["O", 0.2017, 0.203, 0.6415], ["O", 0.3901, 0.5091, 0.5711], ["O", 0.499, 0.8956, 0.55], ["O", 0.7631, 0.6256, 0.6144], ["O", 0.2885, 0.9562, 0.5217], ["O", 0.5751, 0.1343, 0.8116], ["O", 0.1079, 0.6287, 0.9762], ["O", 0.3593, 0.0128, 0.8465], ["O", 0.643, 0.8108, 0.6539], ["O", 0.6263, 0.5192, 0.6761], ["O", 0.2899, 0.7869, 0.4573], ["Si", 0.5184, 0.534, 0.7108], ["O", 0.7939, 0.4492, 0.7287], ["O", 0.7826, 0.2986, 0.4676], ["O", 0.128, 0.3865, 0.806], ["O", 0.3559, 0.2727, 0.8314], ["O", 0.2049, 0.399, 0.8868], ["O", 0.365, 0.8992, 0.6907], ["Ta", 0.606, 0.8643, 0.9157], ["Ta", 0.3085, 0.3125, 0.6735], ["O", 0.9759, 0.2835, 0.7482], ["Ta", 0.4103, 0.8411, 0.4951], ["O", 0.8638, 0.7526, 0.7592], ["O", 0.7866, 0.1496, 0.8487], ["O", 0.2008, 0.1445, 0.7928], ["Si", 0.8978, 0.1666, 0.8816], ["O", 0.7413, 0.6819, 0.4613], ["O", 0.5714, 0.8782, 0.7491], ["O", 0.5132, 0.5447, 0.4663], ["Ta", 0.5974, 0.1404, 0.6459], ["O", 0.3602, 0.7084, 0.5321], ["O", 0.225, 0.2662, 0.7204], ["Ta", 0.0137, 0.7103, 0.7314], ["O", 0.7042, 0.5014, 0.4997], ["O", 0.3694, 0.3673, 0.4429], ["O", 0.0712, 0.833, 0.7657], ["O", 0.2845, 0.8817, 0.6143], ["Ta", 0.0953, 0.1539, 0.7431], ["O", 0.5899, 0.2681, 0.8794], ["O", 0.6329, 0.1285, 0.4372], ["Si", 0.8227, 0.4243, 0.4921], ["O", 0.7045, 0.6069, 0.8285], ["O", 0.9986, 0.2638, 0.5903], ["O", 0.9316, 0.4837, 0.4641], ["Si", 0.2429, 0.0971, 0.5222], ["Ta", 0.5213, 0.8415, 0.6969], ["Ta", 0.795, 0.5412, 0.6664], ["O", 0.5952, 0.6475, 0.5427], ["O", 0.05, 0.7753, 0.8981], ["O", 0.9829, 0.0496, 0.7695], ["Si", 0.044, 0.5033, 0.7993], ["O", 0.5062, 0.809, 0.9626], ["Si", 0.3075, 0.4748, 0.9133], ["O", 0.5071, 0.9902, 0.9014], ["O", 0.1042, 0.0767, 0.5394], ["O", 0.6244, 0.1142, 0.9791], ["O", 0.9992, 0.0394, 0.4682], ["O", 0.8773, 0.4128, 0.5389], ["O", 0.1636, 0.6439, 0.5952], ["O", 0.7243, 0.2342, 0.6667], ["Si", 0.7899, 0.0326, 0.5796], ["O", 0.6721, 0.1171, 0.592], ["O", 0.6101, 0.0296, 0.693], ["O", 0.8498, 0.2817, 0.909], ["Ta", 0.7299, 0.489, 0.7874], ["O", 0.8566, 0.0622, 0.5353], ["Si", 0.6632, 0.2219, 0.8397], ["Ta", 0.6278, 0.0543, 0.7555], ["O", 0.8859, 0.0602, 0.6152], ["O", 0.2788, 0.9631, 0.9506], ["O", 0.8137, 0.4485, 0.9671], ["O", 0.2332, 0.4391, 0.6431], ["O", 0.5802, 0.7117, 0.8886], ["O", 0.4787, 0.6773, 0.7055], ["O", 0.1239, 0.4188, 0.549], ["Ta", 0.2236, 0.5006, 0.5886], ["O", 0.2933, 0.4468, 0.9616], ["O", 0.8171, 0.6929, 0.898], ["O", 0.7334, 0.9023, 0.8786], ["O", 0.1206, 0.7665, 0.6866], ["O", 0.4601, 0.241, 0.6531], ["O", 0.441, 0.4501, 0.8961], ["Ta", 0.2007, 0.9048, 0.6682], ["O", 0.733, 0.1895, 0.7425], ["O", 0.8996, 0.482, 0.8012], ["O", 0.13, 0.1253, 0.9873], ["O", 0.569, 0.3428, 0.955], ["Si", 0.453, 0.6399, 0.5617], ["Si", 0.571, 0.389, 0.9076], ["Ta", 0.0878, 0.6169, 0.8933], ["O", 0.0738, 0.5672, 0.7546], ["O", 0.49, 0.7029, 0.6057], ["Si", 0.6244, 0.6254, 0.4884], ["O", 0.2533, 0.1781, 0.4797], ["O", 0.9978, 0.2485, 0.5071], ["O", 0.5835, 0.5215, 0.7559], ["Si", 0.9813, 0.1028, 0.5125], ["O", 0.4604, 0.9844, 0.4641], ["O", 0.448, 0.0883, 0.7531], ["Si", 0.91, 0.3878, 0.9372], ["Ta", 0.8878, 0.8654, 0.9059], ["O", 0.0151, 0.216, 0.856], ["O", 0.0786, 0.6, 0.8359], ["O", 0.1172, 0.6221, 0.4374], ["Si", 0.698, 0.6262, 0.879], ["O", 0.6309, 0.6203, 0.9871], ["O", 0.9787, 0.4934, 0.9104], ["O", 0.4116, 0.4369, 0.7019], ["O", 0.091, 0.9822, 0.632], ["O", 0.8662, 0.8722, 0.4354], ["Si", 0.0006, 0.3382, 0.5473], ["O", 0.9355, 0.8803, 0.844], ["O", 0.4143, 0.1784, 0.9451], ["O", 0.3284, 0.1373, 0.5615], ["Ta", 0.6578, 0.753, 0.5999], ["O", 0.5475, 0.7584, 0.4787], ["O", 0.1605, 0.0251, 0.709], ["O", 0.7414, 0.9132, 0.9531], ["O", 0.7455, 0.8883, 0.5787]]}, "structure_after_r2scan": {"lattice_angstrom": [[10.99, 0.0, 0.0], [0.0, 10.99, 0.0], [0.0, 0.0, 32.406]], "sites_fractional": [["Si", 0.9673, 0.9794, 0.4219], ["Si", 0.2826, 0.2504, 0.4327], ["Si", 0.0144, 0.5231, 0.4229], ["Si", 0.2204, 0.7172, 0.4188], ["Si", 0.5316, 0.0293, 0.422], ["Si", 0.7327, 0.2319, 0.4242], ["Si", 0.4642, 0.4739, 0.425], ["Si", 0.7813, 0.7639, 0.4214], ["Ge", 0.1222, 0.3578, 0.3906], ["Si", 0.3832, 0.1285, 0.3826], ["Ge", 0.1189, 0.8744, 0.3827], ["Si", 0.3679, 0.6146, 0.3804], ["Ge", 0.6194, 0.3753, 0.3847], ["Si", 0.8704, 0.1259, 0.3812], ["Ge", 0.6238, 0.867, 0.3845], ["Si", 0.884, 0.6285, 0.3782], ["Si", 0.9997, 0.2476, 0.3406], ["Ge", 0.2522, 0.0019, 0.3405], ["Si", 0.0019, 0.7527, 0.3365], ["Ge", 0.2416, 0.4878, 0.3398], ["Si", 0.5005, 0.2523, 0.3386], ["Ge", 0.7465, 0.9966, 0.3388], ["Si", 0.496, 0.7454, 0.3403], ["Ge", 0.7491, 0.5003, 0.3398], ["Si", 0.1236, 0.1264, 0.2968], ["Si", 0.3764, 0.3736, 0.2968], ["Si", 0.1236, 0.6264, 0.2968], ["Si", 0.3764, 0.8736, 0.2968], ["Si", 0.6236, 0.1264, 0.2968], ["Si", 0.8764, 0.3736, 0.2968], ["Si", 0.6236, 0.6264, 0.2968], ["Si", 0.8764, 0.8736, 0.2968], ["Si", 0.9986, 0.0014, 0.2553], ["Si", 0.2514, 0.2486, 0.2553], ["Si", 0.9986, 0.5014, 0.2553], ["Si", 0.2514, 0.7486, 0.2553], ["Si", 0.4986, 0.0014, 0.2553], ["Si", 0.7514, 0.2486, 0.2553], ["Si", 0.4986, 0.5014, 0.2553], ["Si", 0.7514, 0.7486, 0.2553], ["Ge", 0.1236, 0.3736, 0.2129], ["Si", 0.3764, 0.1264, 0.2129], ["Ge", 0.1236, 0.8736, 0.2129], ["Si", 0.3764, 0.6264, 0.2129], ["Ge", 0.6236, 0.3736, 0.2129], ["Si", 0.8764, 0.1264, 0.2129], ["Ge", 0.6236, 0.8736, 0.2129], ["Si", 0.8764, 0.6264, 0.2129], ["Si", 0.9986, 0.2486, 0.1696], ["Ge", 0.2514, 0.0014, 0.1696], ["Si", 0.9986, 0.7486, 0.1696], ["Ge", 0.2514, 0.5014, 0.1696], ["Si", 0.4986, 0.2486, 0.1696], ["Ge", 0.7514, 0.0014, 0.1696], ["Si", 0.4986, 0.7486, 0.1696], ["Ge", 0.7514, 0.5014, 0.1696], ["Si", 0.1236, 0.1264, 0.1272], ["Si", 0.3764, 0.3736, 0.1272], ["Si", 0.1236, 0.6264, 0.1272], ["Si", 0.3764, 0.8736, 0.1272], ["Si", 0.6236, 0.1264, 0.1272], ["Si", 0.8764, 0.3736, 0.1272], ["Si", 0.6236, 0.6264, 0.1272], ["Si", 0.8764, 0.8736, 0.1272], ["Si", 0.997, 0.9996, 0.0843], ["Si", 0.2582, 0.2487, 0.0848], ["Si", 0.9971, 0.5025, 0.0868], ["Si", 0.2513, 0.7516, 0.0854], ["Si", 0.494, 0.0064, 0.085], ["Si", 0.7484, 0.25, 0.0843], ["Si", 0.4969, 0.4976, 0.0842], ["Si", 0.7539, 0.7511, 0.0874], ["Ge", 0.1239, 0.3751, 0.0463], ["Si", 0.3876, 0.1381, 0.0375], ["Ge", 0.1196, 0.8677, 0.0417], ["Si", 0.3756, 0.6318, 0.0421], ["Ge", 0.6085, 0.3583, 0.0401], ["Si", 0.8766, 0.1276, 0.0408], ["Ge", 0.6211, 0.8724, 0.0473], ["Si", 0.8797, 0.6329, 0.0447], ["Si", 0.0319, 0.2283, 0.0038], ["Ge", 0.2365, 0.0165, 0.0034], ["Si", 0.0079, 0.7357, 0.9975], ["Ge", 0.2184, 0.53, 0.0028], ["Si", 0.5186, 0.2283, 0.9803], ["Ge", 0.7234, 0.0139, 0.0015], ["Si", 0.5326, 0.7255, 0.0035], ["Ge", 0.7345, 0.5127, 0.0094], ["Ta", 0.9162, 0.9089, 0.7862], ["Ta", 0.0449, 0.145, 0.6253], ["O", 0.6782, 0.3518, 0.8059], ["Ta", 0.3502, 0.0606, 0.9093], ["Ta", 0.849, 0.2908, 0.7041], ["O", 0.9389, 0.8119, 0.9613], ["O", 0.9849, 0.1795, 0.6784], ["O", 0.2216, 0.6032, 0.8976], ["O", 0.754, 0.9749, 0.7795], ["O", 0.2174, 0.1356, 0.883], ["O", 0.6762, 0.4858, 0.8926], ["O", 0.5028, 0.9939, 0.6258], ["O", 0.9996, 0.3104, 0.9642], ["O", 0.9205, 0.0534, 0.9057], ["O", 0.8977, 0.6595, 0.6865], ["Ta", 0.3983, 0.9773, 0.579], ["Ta", 0.1778, 0.2673, 0.8454], ["O", 0.8938, 0.4058, 0.6553], ["Ta", 0.3796, 0.1219, 0.8002], ["O", 0.2136, 0.1969, 0.6371], ["O", 0.3999, 0.5139, 0.5725], ["O", 0.5108, 0.8962, 0.5468], ["O", 0.7838, 0.6303, 0.607], ["O", 0.2947, 0.9538, 0.5219], ["O", 0.5758, 0.1403, 0.8062], ["O", 0.1028, 0.6322, 0.9782], ["O", 0.3693, 0.0128, 0.8411], ["O", 0.6676, 0.8169, 0.6463], ["O", 0.6367, 0.5235, 0.6678], ["O", 0.2894, 0.7845, 0.4567], ["Si", 0.5257, 0.5458, 0.7009], ["O", 0.792, 0.4457, 0.7233], ["O", 0.7911, 0.292, 0.466], ["O", 0.1249, 0.3918, 0.8062], ["O", 0.354, 0.2701, 0.8263], ["O", 0.2156, 0.3757, 0.8868], ["O", 0.3663, 0.9021, 0.687], ["Ta", 0.6092, 0.8626, 0.9181], ["Ta", 0.3152, 0.314, 0.6676], ["O", 0.9852, 0.2897, 0.7417], ["Ta", 0.413, 0.8391, 0.492], ["O", 0.8674, 0.7574, 0.7579], ["O", 0.7791, 0.1606, 0.8467], ["O", 0.1997, 0.144, 0.7879], ["Si", 0.8918, 0.1774, 0.8791], ["O", 0.7468, 0.685, 0.4618], ["O", 0.5835, 0.8813, 0.737], ["O", 0.5141, 0.5418, 0.4655], ["Ta", 0.6066, 0.1434, 0.6392], ["O", 0.3667, 0.7108, 0.5326], ["O", 0.2356, 0.2675, 0.7151], ["Ta", 0.017, 0.7143, 0.7294], ["O", 0.7066, 0.496, 0.496], ["O", 0.3711, 0.3673, 0.4424], ["O", 0.0734, 0.8383, 0.7635], ["O", 0.2932, 0.8856, 0.6107], ["Ta", 0.1005, 0.1563, 0.7379], ["O", 0.5764, 0.2775, 0.874], ["O", 0.6359, 0.1257, 0.438], ["Si", 0.8262, 0.4201, 0.4893], ["O", 0.7042, 0.6075, 0.8247], ["O", 0.0171, 0.2722, 0.5864], ["O", 0.9355, 0.4835, 0.4631], ["Si", 0.2532, 0.0966, 0.5203], ["Ta", 0.53, 0.8561, 0.6841], ["Ta", 0.8049, 0.5462, 0.6594], ["O", 0.6033, 0.6466, 0.5398], ["O", 0.0523, 0.7967, 0.8953], ["O", 0.9806, 0.0556, 0.7622], ["Si", 0.0374, 0.5037, 0.7961], ["O", 0.5057, 0.8083, 0.9626], ["Si", 0.2954, 0.4797, 0.9104], ["O", 0.5061, 0.9815, 0.8999], ["O", 0.1131, 0.0813, 0.5376], ["O", 0.622, 0.121, 0.9777], ["O", 0.0156, 0.0431, 0.4647], ["O", 0.8792, 0.4065, 0.5365], ["O", 0.1743, 0.655, 0.5973], ["O", 0.7319, 0.2373, 0.6597], ["Si", 0.7985, 0.0387, 0.572], ["O", 0.6748, 0.1152, 0.5847], ["O", 0.6235, 0.0387, 0.6871], ["O", 0.8429, 0.2875, 0.9078], ["Ta", 0.7244, 0.4949, 0.7815], ["O", 0.8661, 0.0755, 0.529], ["Si", 0.6555, 0.2316, 0.8355], ["Ta", 0.6314, 0.0555, 0.7497], ["O", 0.8919, 0.0694, 0.6084], ["O", 0.2796, 0.968, 0.9501], ["O", 0.811, 0.4639, 0.9638], ["O", 0.2295, 0.4346, 0.6377], ["O", 0.605, 0.7073, 0.892], ["O", 0.4912, 0.6891, 0.6934], ["O", 0.1246, 0.4401, 0.5451], ["Ta", 0.2289, 0.5124, 0.5856], ["O", 0.2884, 0.4602, 0.9593], ["O", 0.8497, 0.6732, 0.8889], ["O", 0.7429, 0.8874, 0.8794], ["O", 0.1231, 0.7681, 0.6844], ["O", 0.4669, 0.2394, 0.647], ["O", 0.4352, 0.4687, 0.8951], ["Ta", 0.2042, 0.9045, 0.6642], ["O", 0.7399, 0.1898, 0.7366], ["O", 0.8935, 0.4773, 0.7947], ["O", 0.1252, 0.126, 0.9871], ["O", 0.5631, 0.3466, 0.9511], ["Si", 0.4634, 0.6428, 0.5609], ["Si", 0.5627, 0.3968, 0.9043], ["Ta", 0.0517, 0.6295, 0.8886], ["O", 0.0754, 0.5701, 0.7525], ["O", 0.5079, 0.7103, 0.6033], ["Si", 0.6284, 0.6218, 0.4854], ["O", 0.2624, 0.1762, 0.478], ["O", 0.0177, 0.2563, 0.5032], ["O", 0.5856, 0.5352, 0.7474], ["Si", 0.9957, 0.1109, 0.5079], ["O", 0.4617, 0.9845, 0.4633], ["O", 0.4536, 0.0845, 0.7479], ["Si", 0.9057, 0.389, 0.9372], ["Ta", 0.8958, 0.8813, 0.9053], ["O", 0.0109, 0.2194, 0.8536], ["O", 0.0541, 0.6081, 0.8317], ["O", 0.1208, 0.6199, 0.4376], ["Si", 0.7148, 0.6206, 0.8757], ["O", 0.6299, 0.624, 0.9878], ["O", 0.9876, 0.4817, 0.9096], ["O", 0.4195, 0.4468, 0.6924], ["O", 0.0933, 0.9804, 0.6278], ["O", 0.8709, 0.8748, 0.4368], ["Si", 0.011, 0.3464, 0.5432], ["O", 0.9376, 0.9028, 0.841], ["O", 0.4124, 0.1807, 0.9429], ["O", 0.3424, 0.1367, 0.5592], ["Ta", 0.6764, 0.7573, 0.5925], ["O", 0.5473, 0.7538, 0.4758], ["O", 0.1637, 0.0258, 0.7045], ["O", 0.7406, 0.9238, 0.9532], ["O", 0.7623, 0.8928, 0.5705]]}, "definitions": "The barrier for holes is the channel's valence edge less the insulator's, and that for electrons is the insulator's conduction edge less the channel's. By our own rule, the glass's valence edge passes over one filled level for every 20 anions, which in oxides usually puts it 0.2 to 0.7 eV under the highest, and with nitrogen can put it further. Its conduction edge passes over up to as many empty levels that are spread over fewer than ten atoms.", "run_times": ["r²SCAN and HSE06 on the channel's crystal in our DFT code (8 atoms): 120 s on 16 vCPUs (Intel Xeon).", "melt, quench and vibrations of the glass with PET-MAD, 6 runs (99 atoms): 1,942 to 2,043 s each on 4 vCPUs (AMD EPYC).", "r²SCAN relaxation of the glass in our DFT code, 6 runs (99 atoms): 217 to 488 s each on 16 vCPUs (AMD EPYC, Intel Xeon).", "levels of the glass in our DFT code, once with HSE06 and twice with dielectric-dependent PBE0, 6 runs (99 atoms): 219 to 528 s each on 16 vCPUs (AMD EPYC, Intel Xeon).", "melt and quench of the insulator on the channel with PET-MAD, 10 runs (226 atoms): 514 to 2,486 s each on 16 vCPUs (AMD EPYC, Intel Xeon).", "r²SCAN relaxation of the stack in our DFT code, 10 runs (226 atoms): 170 to 491 s each on 16 vCPUs (AMD EPYC, Intel Xeon)."]}